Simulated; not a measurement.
{"formula": "CsLu7S11", "space_group": "Cmce", "property": "the gap and the moments in a hybrid functional", "method": {"name": "a hybrid functional, starting from the crystal as relaxed in r²SCAN+rVV10", "program": "dft", "settings": {"hybrid": "PBE0"}, "run_in": "PBE0", "as_run": ["The DFT code calculated the crystal as relaxed in r²SCAN+rVV10, with no atom moved, in PBE0, which has 25% exact exchange at every range, with the rest of exchange and correlation from PBE."], "in_general": "Bands and any moments are made self-consistent in the hybrid from the ground state's magnetic order, with atoms held and without spin–orbit coupling. The less a crystal screens, the more exact exchange it needs. In our tests against 125 nonmagnetic solids' measured gaps, HSE06 was mostly nearer where PBE0 gave under 5 eV, which averaged 0.5 too wide. PBE0 was nearer above. Beyond 6.5 eV both fell short. The DFT code gives the levels and the moments, and our own scripts find the band edges among them."}, "notes": ["The DFT code calculated the crystal as relaxed in r²SCAN+rVV10, with no atom moved, in PBE0, which has 25% exact exchange at every range, with the rest of exchange and correlation from PBE."], "values": {"band_gap_by_PBE0_in_eV": 3.47}, "structure": {"cell": {"a": 15.157, "b": 13.294, "c": 18.701}, "sites": [["Cs", "8f", 0, 0.0884, 0.0921], ["Lu", "8c", 0.25, 0.25, 0], ["Lu", "8d", 0.3764, 0, 0], ["Lu", "8f", 0, 0.0964, 0.6755], ["Lu", "16g", 0.127, 0.1742, 0.3269], ["Lu", "16g", 0.2434, 0.0797, 0.8409], ["S", "8e", 0.25, 0.2628, 0.25], ["S", "8f", 0, 0.0742, 0.4097], ["S", "8f", 0, 0.2377, 0.2464], ["S", "16g", 0.1263, 0.1612, 0.5824], ["S", "16g", 0.1277, 0.1727, 0.9166], ["S", "16g", 0.1294, 0.002, 0.7453], ["S", "16g", 0.2447, 0.0861, 0.4175]], "relaxed_in": "r²SCAN+rVV10", "starting_structure": "a measured one from the Crystallography Open Database"}, "notes_on_the_results": {"notes": ["Band gap (PBE0): 3.47 eV, indirect, from Γ to the zone-boundary point k = (1, 0, 0). The least direct gap is 3.57 eV, at the zone-boundary point k = (1, 0, 0). r²SCAN+rVV10's own gap is 2.16 eV, and its least direct gap is 2.25 eV. Here k is in the reciprocal axes of the conventional cell."]}, "run_times": {"this_calculation": ["PBE0 single point (76 atoms, 4 k-points): 77 s on 32 vCPUs (AMD EPYC)."]}}